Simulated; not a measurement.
{"formula": "C18H15BrNO3P", "space_group": "P-1", "property": "refractive index and optical absorption", "method": {"name": "r²SCAN+rVV10 by independent particles, moved to HSE06's gap, without excitons, local fields, phonons or spin–orbit coupling", "program": "dft", "known_error": "In our tests on three crystals of molecules or rare-gas atoms the refractive index was 6 to 9% too high, partly because their relaxed cells are denser than the measured ones."}, "notes": ["The onsets rest on HSE06's gap, which is too narrow in such crystals, and leave out excitons, which lower a real edge and so take back much of that error, or reverse it. In our two tests, that gap lay 0.3 and 0.4 eV above the measured edge of absorption.", "Coordinates of k are in the reciprocal axes of the conventional cell.", "The remaining notes are on the crystal's structure and ground state.", "In a crystal of molecules, the gap in r²SCAN+rVV10 was typically 35 to 45% narrower than by G₀W₀ in our tests."], "values": {"refractive_index_at_long_wavelengths": 1.74, "electronic_permittivity": 3.02, "refractive_index_at_589_nm": 1.78, "refractive_index_at_589_nm_by_polarisation": {"at 32° from a": 1.74, "at 41° from c": 1.76, "at 50° from b": 1.83}, "birefringence_at_long_wavelengths": 0.083, "birefringence_at_589_nm": 0.093, "abbe_number": 25, "onset_of_direct_absorption_at_1_per_μm_eV": 4.79, "onset_above_band_gap_eV": 0.04, "onset_of_direct_absorption_at_10_per_μm_eV": 4.95, "direct_absorption_at_589_nm_per_μm": 0, "efficiency_of_an_ideal_solar_cell_0.5_μm_thick_by_direct_absorption_percent": 0.0}, "structure": {"cell": {"a": 9.916, "b": 10.205, "c": 10.377, "alpha": 107.61, "beta": 96.09, "gamma": 117.84}, "sites": [["C", "2i", -0.0096, 0.3197, 0.0605], ["C", "2i", 0.0106, 0.39, 0.2039], ["C", "2i", 0.0648, 0.1944, 0.6314], ["C", "2i", 0.1052, 0.4074, 0.0049], ["C", "2i", 0.1406, 0.5413, 0.2916], ["C", "2i", 0.1465, 0.3507, 0.6363], ["C", "2i", 0.1471, 0.135, 0.6869], ["C", "2i", 0.2368, 0.5597, 0.0893], ["C", "2i", 0.2508, 0.2231, 0.2282], ["C", "2i", 0.2556, 0.6271, 0.2338], ["C", "2i", 0.2758, 0.1717, 0.333], ["C", "2i", 0.2963, 0.1822, 0.107], ["C", "2i", 0.3108, 0.4496, 0.6987], ["C", "2i", 0.3111, 0.2349, 0.7462], ["C", "2i", 0.3459, 0.0795, 0.3181], ["C", "2i", 0.3687, 0.0925, 0.0914], ["C", "2i", 0.3947, 0.392, 0.7545], ["C", "2i", 0.3923, 0.0421, 0.1972], ["H", "2i", 0.0634, 0.8815, 0.416], ["H", "2i", 0.1109, 0.7999, 1.0053], ["H", "2i", 0.0821, 0.3954, 0.5916], ["H", "2i", 0.0913, 0.3564, 0.8929], ["H", "2i", 0.0865, 0.0139, 0.6847], ["H", "2i", 0.1559, 0.5924, 0.404], ["H", "2i", 0.196, 0.2944, 0.2406], ["H", "2i", 0.2407, 0.2029, 0.4277], ["H", "2i", 0.2756, 0.2203, 0.024], ["H", "2i", 0.3233, 0.6248, 0.0419], ["H", "2i", 0.3746, 0.5719, 0.7039], ["H", "2i", 0.3613, 0.0377, 0.3995], ["H", "2i", 0.379, 0.8231, 0.4259], ["H", "2i", 0.4055, 0.06, -0.0016], ["H", "2i", 0.5226, 0.4669, 0.803], ["P", "2i", 0.4667, 0.0888, 0.7097], ["O", "2i", 0.353, 0.9466, 0.5791], ["O", "2i", 0.3946, 0.1767, 0.8049], ["O", "2i", 0.4617, 0.9488, 0.1718], ["N", "2i", 0.3881, 0.7775, 0.3269], ["Br", "2i", 0.1387, 0.7298, 0.7139]], "relaxed_in": "r²SCAN+rVV10", "starting_structure": "a measured one from the Crystallography Open Database"}, "ground_state": {"method": "r²SCAN+rVV10", "program": "dft", "energy_above_hull_meV_per_atom": 218, "magnetic_order": "none"}, "notes_on_the_results": {"notes": ["Every transition is moved up by 0.81 eV, which makes the least direct gap 4.77 eV, as in HSE06. The band gap in HSE06 is 4.75 eV, and without phonons nothing is absorbed between the two.", "The transition across r²SCAN+rVV10's least direct gap, at a point near k = (0.03, 0.33, 0.27), is forbidden or nearly so: its Kane energy 2|p|²/m is under 0.01 eV. The first transition at that point whose mean Kane energy is 1 eV or more lies 0.57 eV higher.", "Some polarisation reaches 1 per μm at 4.77 eV, and at 5.04 eV all of them do, a spread of 0.26 eV. The first polarisation lies at 33° from c and the last at 26° from b, 67° apart.", "Up to 12 eV, the mean ε₂, smoothed by 0.1 eV, has peaks of 7.2 at 6.1 eV, 0.62 at 7.3 eV and 1.2 at 8.2 eV.", "The remaining notes are on the crystal's structure and ground state.", "Its volume ends 7% smaller than in the measured structure from which it began. The calculation leaves out thermal and zero-point expansion."]}, "run_times": {"this_property": ["HSE06 single point with band energies (78 atoms, 8 k-points, bands at 6 k-points): 2.1 min on 32 vCPUs (Intel Xeon).", "r²SCAN+rVV10 single point with independent-particle optics (78 atoms, 3×3×3 k-mesh, 320 bands, k·p interpolation between the k-points): 1.7 min on 16 vCPUs (Intel Xeon).", "r²SCAN+rVV10 single point with independent-particle optics (78 atoms, 3×3×3 k-mesh, 1 k-point for the optics, 121 empty bands): 63 s on 16 vCPUs (Intel Xeon).", "Together these used 1.9 vCPU-hours."]}}